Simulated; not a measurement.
{"formula": "C8H16Br2S2Se", "space_group": "C2/c", "property": "electric field gradients and quadrupole couplings", "method": {"name": "r²SCAN+rVV10", "program": "dft", "known_error": "In our tests on 74 crystals, 83 quadrupole couplings of various elements lay typically 10% from the measured ones, and within 25% four times in five, though small ones can be far off."}, "notes": ["The gradients are for atoms at rest. Vzz is the tensor's principal value of largest size. A coupling is the size of eQVzz/h, for the isotope's tabulated quadrupole moment Q (Stone, IAEA, INDC(NDS)-0833, 2021). A site's number counts its element's sites in the structure's order.", "Our tests had no ²H. Where water or a CH₃, NH₃ or NH₄ group turns, a measured coupling is an average, and can be far smaller.", "The remaining notes are on the crystal's structure and ground state.", "In a crystal of molecules, the gap in r²SCAN+rVV10 was typically 35 to 45% narrower than by G₀W₀ in our tests."], "caution": "Some of these results are doubtful; see the notes after them.", "values": {"sites": {"C1": {"Vzz_1e21_V_per_m2": 0.98, "asymmetry": 0.73}, "C2": {"Vzz_1e21_V_per_m2": 3.2, "asymmetry": 0.21}, "C3": {"Vzz_1e21_V_per_m2": 1.12, "asymmetry": 0.76}, "C4": {"Vzz_1e21_V_per_m2": 3.33, "asymmetry": 0.23}, "H1": {"Vzz_1e21_V_per_m2": 2.73, "asymmetry": 0.01, "isotope": "2H", "quadrupole_coupling_size_MHz": 0.189, "highest_NQR_line_MHz": 0.142}, "H2": {"Vzz_1e21_V_per_m2": 2.75, "asymmetry": 0.03, "isotope": "2H", "quadrupole_coupling_size_MHz": 0.19, "highest_NQR_line_MHz": 0.144}, "H3": {"Vzz_1e21_V_per_m2": 2.69, "asymmetry": 0.01, "isotope": "2H", "quadrupole_coupling_size_MHz": 0.186, "highest_NQR_line_MHz": 0.14}, "H4": {"Vzz_1e21_V_per_m2": 2.67, "asymmetry": 0.03, "isotope": "2H", "quadrupole_coupling_size_MHz": 0.185, "highest_NQR_line_MHz": 0.14}, "H5": {"Vzz_1e21_V_per_m2": 2.75, "asymmetry": 0.01, "isotope": "2H", "quadrupole_coupling_size_MHz": 0.19, "highest_NQR_line_MHz": 0.143}, "H6": {"Vzz_1e21_V_per_m2": 2.71, "asymmetry": 0.03, "isotope": "2H", "quadrupole_coupling_size_MHz": 0.187, "highest_NQR_line_MHz": 0.142}, "H7": {"Vzz_1e21_V_per_m2": 2.69, "asymmetry": 0.02, "isotope": "2H", "quadrupole_coupling_size_MHz": 0.186, "highest_NQR_line_MHz": 0.14}, "H8": {"Vzz_1e21_V_per_m2": 2.8, "asymmetry": 0.04, "isotope": "2H", "quadrupole_coupling_size_MHz": 0.194, "highest_NQR_line_MHz": 0.147}, "Se": {"Vzz_1e21_V_per_m2": -93.9, "asymmetry": 0.08}, "S": {"Vzz_1e21_V_per_m2": -14.5, "asymmetry": 0.88, "isotope": "33S", "quadrupole_coupling_size_MHz": 24.3, "highest_NQR_line_MHz": 13.6}, "Br": {"Vzz_1e21_V_per_m2": 41.3, "asymmetry": 0.17, "Vzz_axis": "towards a neighbouring Se", "isotope": "79Br", "quadrupole_coupling_size_MHz": 308, "highest_NQR_line_MHz": 155}}}, "structure": {"cell": {"a": 15.807, "b": 9.274, "c": 9.285, "beta": 113.02}, "sites": [["C", "8f", 0.083, 0.3948, 0.1556], ["C", "8f", 0.1155, 0.3355, 0.0336], ["C", "8f", 0.1515, 0.3405, 0.3128], ["C", "8f", 0.1637, 0.1789, 0.2958], ["H", "8f", 0.0142, 0.3532, 0.1319], ["H", "8f", 0.0637, 0.3343, 0.9146], ["H", "8f", 0.0798, 0.5126, 0.1507], ["H", "8f", 0.1117, 0.1144, 0.3162], ["H", "8f", 0.1284, 0.3588, 0.4078], ["H", "8f", 0.1775, 0.3894, 0.0355], ["H", "8f", 0.2172, 0.3954, 0.342], ["H", "8f", 0.2318, 0.1399, 0.3703], ["Se", "4a", 0, 0, 0], ["S", "8f", 0.149, 0.1491, 0.0916], ["Br", "8f", 0.1108, 0.1911, 0.6773]], "relaxed_in": "r²SCAN+rVV10", "starting_structure": "a measured one from the Crystallography Open Database"}, "ground_state": {"method": "r²SCAN+rVV10", "program": "dft", "energy_above_hull_meV_per_atom": 35, "magnetic_order": "none"}, "notes_on_the_results": {"notes": ["By Löwdin's projections, Br's p orbital along the axis of Vzz holds 1.54 electrons, and the two across it 1.94 each on average. These counts move charge from anions to cations, so they compare only between sites with like neighbours, and to about 0.03 electron. In our tests such counts followed large changes of a gradient, but not always those of about 10%.", "Where the asymmetry is near 1, Vzz's sign and axis say little."]}, "run_times": {"this_property": ["r²SCAN+rVV10 single point with electric field gradients (58 atoms, 60 k-points): 15 s on 16 vCPUs (AMD EPYC).", "r²SCAN+rVV10 single point (58 atoms, 60 k-points): 21 s on 16 vCPUs (AMD EPYC).", "Together these used 9.6 vCPU-minutes."]}}